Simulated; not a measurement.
{"formula": "RbSn2(PO4)3", "space_group": "R-3", "property": "point defect", "of": {"defect": "interstitial H"}, "method": {"name": "DD-RSH-CAM supercell at one k-point, with the atoms held where r²SCAN left them after a search in PBEsol, and corrected for its size", "program": "VASP 6.6.1, with our DFT code for the band gap and the permittivities, and pydefect 0.10.1 for the correction"}, "notes": ["Charges from +1 to −1 were calculated, in a supercell of 108 atoms whose images lie 9.4 Å apart. There, at one mean-value k-point, away from Γ, VASP relaxed eleven defect structures with PBEsol, and then, with r²SCAN, the best at each charge that the defect held. A relaxation stops, often at its first step in the second functional, once it is predicted to gain under 4 meV more in the first or 8 meV in the second, and that gain is counted. One that runs out of steps may have up to 50 meV left. The size correction (after Kumagai and Oba) uses a static permittivity of 6.7.", "VASP then ran DD-RSH-CAM on four of the defect's structures and on the perfect cell, with the atoms held. Those are the states that were stable in r²SCAN or might become so, and the hybrid hasn't tested any other charge. The valence-band top is the perfect cell's highest level, moved by r²SCAN's step from its k-point to the true top, and the gap of 8.3 eV is DD-RSH-CAM's by our DFT code. These values leave out spin–orbit coupling, which hardly changes the ground state's gap. DD-RSH-CAM's share of exact exchange falls from 100% at short range to 36% at long range, which is the inverse of the crystal's electronic permittivity, and is half way between at 0.3 Å.", "Only its likeliest places were calculated, so a lower one may have been missed. Only the nearest neighbours are listed, so longer bonds may be left out.", "In our tests on nine oxides of Zn, Cd or main-group metals, DD-RSH-CAM's gap was always wider than the measured one, by 0.7 eV on average. So this gap may be too wide, and levels may lie nearer one edge or both than is given.", "The remaining notes are on the crystal's structure and ground state.", "The gap in r²SCAN is typically 20 to 30% too narrow, by our tests."], "caution": "Some of these results are doubtful; see the notes after them.", "structure": {"cell": {"a": 8.332, "c": 24.115}, "sites": [["Rb", "3a", 0, 0, 0], ["Rb", "3b", 0, 0, 0.5], ["Sn", "6c", 0, 0, 0.1493], ["Sn", "6c", 0, 0, 0.3443], ["P", "18f", 0.0017, 0.2894, 0.2505], ["O", "18f", 0.0299, 0.8265, 0.0955], ["O", "18f", 0.0392, 0.2174, 0.1965], ["O", "18f", 0.0743, 0.8557, 0.3964], ["O", "18f", 0.0896, 0.8593, 0.7042]], "relaxed_in": "r²SCAN", "starting_structure": "a measured one from the Crystallography Open Database"}, "values": {"host_band_gap_eV": 8.32, "stable_charges": [1, -1], "transition_levels": [{"charges": "+1/-1", "above_valence_band_eV": 6.33, "below_conduction_band_eV": 1.99}]}, "ground_state": {"method": "r²SCAN", "program": "our DFT code", "energy_above_hull_meV_per_atom": 0, "magnetic_order": "none"}, "notes_on_the_results": {"notes": ["As the Fermi level rises through the gap, the defect's charge goes from +1 to −1. (+1/−1) lies 6.33 eV above the valence-band top and 1.99 eV below the conduction-band bottom. It takes more than one electron at once (negative U), and there the charge 0 lies 0.39 eV higher.", "Counting from the valence-band top, the study from r²SCAN's energies, in HSE06's gap of 5.7 eV, has (+1/−1) at 4.55 eV. That puts (+1/−1) 1.15 eV below HSE06's conduction-band bottom.", "At a charge of +1, it has 1 O at 1.02 Å. At a charge of −1, it has 1 Sn at 1.68 Å, and 2 O atoms have moved 0.6 to 0.8 Å away from it.", "At a charge of −1, DD-RSH-CAM leaves a force of 0.7 eV/Å, net of any in the perfect cell, on an atom, so that state might gain up to some tenths of an eV by relaxing.", "In r²SCAN the lowest state at a charge of −1 came from the proton's own structure, and lies 0.01 eV below the best from the other starting structures. From +1 to that state the H stays bonded to O, and one Sn–O bond lengthens from 2.03 to 2.59 Å."], "on_the_method": {"known_error": "This sort of defect wasn't checked systematically, but donors' levels deeper than 0.1 eV were 0.4 eV from measured ones on average, and anion vacancies' 0.2 eV."}}, "run_times": {"this_property": ["Our DFT code, r²SCAN DFPT permittivity and Born charges with their ground state (36 atoms, 25 k-points, further k-points of its own for the field's response): 18 s on 16 vCPUs (AMD EPYC).", "Our DFT code, RPA@r²SCAN dielectric matrix at one q-point with its ground state (36 atoms, 1 k-point, 2,016 empty bands, 150 eV screening cutoff): 42 s on 16 vCPUs (AMD EPYC).", "Our DFT code, DD-RSH-CAM single point (36 atoms, 16 k-points): 67 s on 16 vCPUs (AMD EPYC).", "Our DFT code, r²SCAN single point (36 atoms, 25 k-points): 11 s on 4 vCPUs (AMD EPYC).", "Our DFT code, HSE06 single point (36 atoms, 16 k-points): 59 s on 16 vCPUs (AMD EPYC).", "Our DFT code, r²SCAN single point with band energies (36 atoms, 50 k-points, bands at 4 k-points): 9 s on 16 vCPUs (AMD EPYC).", "Our DFT code, r²SCAN DFPT Γ-point phonons, permittivity and Born charges with their ground state (36 atoms, 25 k-points, further k-points of its own for the field's response): 83 s on 16 vCPUs (AMD EPYC).", "pydefect, finite-size charge corrections, 15 runs: 2 to 4 s each on 4 vCPUs (AMD EPYC), summing to 47 s.", "Its runs, timed or not, include those on the perfect crystal, and the semilocal search for the defect's structures."]}}